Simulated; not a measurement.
{"formula": "SrGa2Si2", "space_group": "I4/mmm", "property": "plasma frequency and Fermi velocity", "method": {"name": "r²SCAN", "program": "The DFT code and BoltzTraP2 26.3.1", "known_error": "In our tests on 28 metals, its plasma frequencies missed the measured ones by 13% in the median and were mostly too high, most of all in the magnets Fe and FeSn, at 1.7 and 2.6 times the measured."}, "notes": ["BoltzTraP2 interpolated the bands from 180 irreducible k-points. The sums over the Fermi surface are at 300 K, without spin–orbit coupling. The plasma frequency is Drude's, unscreened. All electrons are taken to have one mean free path λ, which isn't calculated. Correlations that make electrons heavier are left out."], "caution": "The crystal's structure or ground state is in some doubt; see the notes after the results.", "structure": {"cell": {"a": 4.648, "c": 9.441}, "sites": [["Sr", "2a", 0, 0, 0], ["Ga", "4d", 0, 0.5, 0.25], ["Si", "4e", 0, 0, 0.3717]], "relaxed_in": "r²SCAN", "starting_structure": "a calculated one from the Alexandria database"}, "values": {"plasma_frequency_eV": 6.43, "rms_fermi_velocity_1e5_m_per_s": 10.4, "resistivity_times_mean_free_path_1e-16_ohm_m2": 13.3, "lowest_plasma_frequency_eV": 2.46, "highest_plasma_frequency_eV": 7.68, "resistivity_times_mean_free_path_along_best_axis_1e-16_ohm_m2": 9.53, "resistivity_times_mean_free_path_along_worst_axis_1e-16_ohm_m2": 64.8}, "ground_state": {"method": "r²SCAN", "program": "dft", "energy_above_hull_meV_per_atom": 130, "magnetic_order": "none"}, "notes_on_the_results": {"notes": ["The plasma frequency is 7.68 eV in the ab plane and 2.46 along c, with a root mean square of 6.43. On their own k-mesh, these sums have 0.30 states per eV and atom at the Fermi level.", "The resistivity times λ is 9.53 × 10⁻¹⁶ Ω m² in the ab plane and 64.8 along c, with a harmonic mean of 13.3.", "The remaining notes are on the crystal's structure and ground state.", "Another structure of this formula, one built by analogy with a form of SrAl₂Si₂, in space group P-3m1, lies 15 meV per atom below the crystal."]}, "run_times": {"this_property": ["r²SCAN single point with band energies, 3 runs (5 atoms, 432 k-points): from 10 s (bands at 84 k-points) to 14 s (bands at 320 k-points) on 4 vCPUs (Intel Xeon), summing to 37 s.", "BoltzTraP2, band interpolation and Boltzmann transport, 2 runs (5 atoms, 4 bands): 8 s (180 irreducible k-points) and 9 s (84 irreducible k-points) on 4 vCPUs (AMD EPYC).", "Together these used 3.6 vCPU-minutes."]}}